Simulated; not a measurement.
{"formula": "ScPO4", "space_group": "I4_1/amd", "property": "the optical frequencies, with the atoms that move in each", "method": {"name": "lattice dynamics at Γ, starting from the crystal as relaxed in PBE0", "program": "our DFT code", "run_in": "PBE0", "as_run": ["Our DFT code calculated the vibrations at Γ by perturbation theory in PBE0, for the relaxed crystal. The force constants come from a coarser k-mesh than usual, and are corrected by the change that r²SCAN shows between the two."], "in_general": "The harmonic frequencies at the zone centre of the primitive cell are calculated in the ground state's own method and magnetic order, for a metal or an insulator. They leave out the longitudinal shift, anharmonicity and the rest of the zone, so they can't show that a crystal is stable. Against 15 or more crystals' measurements, r²SCAN's and HSE06's highest frequency was typically 2 or 3% off, more if soft. Our DFT code gives the force constants, or VASP the forces on displaced atoms, from which our own scripts take them. The scripts impose the crystal's symmetry and the acoustic sum rule, and find the modes."}, "notes": ["Our DFT code calculated the vibrations at Γ by perturbation theory in PBE0, for the relaxed crystal. The force constants come from a coarser k-mesh than usual, and are corrected by the change that r²SCAN shows between the two."], "structure": {"origin_choice": 2, "cell": {"a": 6.598, "c": 5.778}, "sites": [["Sc", "4a", 0, 0.75, 0.125], ["P", "4b", 0, 0.25, 0.375], ["O", "16h", 0, 0.0705, 0.2063]], "relaxed_in": "PBE0", "starting_structure": "a measured one from the Crystallography Open Database"}, "values": {"lowest_optical_vibration_at_Γ_in_cm⁻¹": 133, "highest_vibration_at_Γ_without_the_longitudinal_shift_in_cm⁻¹": 1098}, "notes_on_the_results": {"notes": ["Optical vibrations at Γ in cm⁻¹, each with the element that has the largest share of its kinetic energy: 133 (100% O), 188 (×2, 88% O), 231 (×2, 50% Sc), 239 (88% Sc), 263 (100% O), 267 (×2, 67% Sc), 316 (×2, 45% Sc), 322 (60% Sc), 325 (100% O), 343 (64% O), 351 (×2, 99% O), 437 (100% O), 476 (100% O), 508 (×2, 71% O), 568 (100% O), 594 (×2, 77% O), 647 (60% O), 671 (70% O), 1005 (×2, 59% O), 1012 (100% O), 1035 (100% O), 1054 (×2, 60% O), 1091 (55% O), 1098 (62% O). In a polar crystal these are the transverse frequencies.", "Each element's frequency in cm⁻¹, if one of its atoms moved in every primitive cell, all in step, with the other atoms held, as a root mean square over sites and directions: Sc 274, P 747 and O 612. The root mean square of all the frequencies at Γ, with the three acoustic ones as zero, is 596 cm⁻¹."]}, "run_times": {"this_calculation": ["Our DFT code, PBE0 DFPT Γ-point phonons with their ground state (12 atoms, 4×4×4 k-mesh): 9.1 min on 16 vCPUs (Intel Xeon).", "Our DFT code, r²SCAN DFPT Γ-point phonons with their ground state, 2 runs (12 atoms): 11 s (72 k-points) and 36 s (4×4×4 k-mesh) on 16 vCPUs (Intel Xeon).", "Together these used 2.6 vCPU-hours."]}}